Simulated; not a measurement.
{"subject": "A step of wet etching: the Si–O bond of Si(OH)₃–OSiH₃, attacked in water by water, helped by HF, with 3 further water molecules", "context": "The cluster is a free molecule that stands for one site of SiO₂, with no lattice to hold it. The etchant is met in dilute HF. Clusters and etchants are crossed systematically, so this needn't be a workable etch, and one step's rate isn't a film's etch rate.", "cluster_smiles": "O[Si:1](O)(O)[O:2][SiH3]", "etchant_smiles": "[OH2:3].F", "numbered_atoms": "1 is the centre, 2 leaves it, and 3 or an atom like it attacks. Protons on N, O, S and halogens are free to move, so the names are of the starting forms.", "total_charge": 0, "method": {"search": "A learned potential (OrbMol-v2), with a correction for the solvent that we fitted to DFT, searched at random for the complexes, intermediates and saddles, with protons passing directly or by way of the other molecules. It kept only paths on which the named etchant breaks the named bond, though a water may bind the centre too, and which leave the cluster's other bonds whole. So an attack by another of the molecules, on another bond or on a capping group may be faster. Most of that search ran on a quicker network that we taught to copy the potential, which then refined the lowest. All structures are closed shells, so no path by way of radicals, or of the solid's own electrons and holes, was searched.", "structures_and_vibrations": "B3LYP-D4 in PySCF, in a C-PCM continuum of water with SMD's radii (but at least 2 Å for metals), then converged the lowest candidates, followed each saddle downhill to both its ends by relaxations in short steps, and gave the vibrations, by differences of its forces. Its basis is def2-SVP on H to F, and def2-TZVP on heavier atoms without the main groups' f functions, with diffuse functions on N, chalcogens and halogens. Every structure, vibration and energy here is from DFT or beyond. ", "energies": "Final energies are single points by PySCF, in the def2-TZVPD basis with density fitting, in SMD's continuum of water at 25 °C, with SMD18's radii for Br and I and at least 2 Å for each metal. Elements past Kr have def2's scalar-relativistic core potentials, and there is no other relativity, no spin–orbit coupling and no counterpoise correction. The second continuum is C-PCM, with 1.2 times the van der Waals radii (1.32 Å for H, and at least 2.4 Å for metals) and no surface tensions. The values in a vacuum are on the same structures. There most ions with two or more negative charges don't bind their last electrons, which only the basis holds in. CCSD(T) is a composite estimate of its basis limit in a vacuum, with ωB97M-V's solvation energy added: Hartree–Fock in quadruple zeta, MP2's correlation extrapolated from triple and quadruple zeta (both by PySCF), and Psi4's DLPNO-CCSD(T) less its local MP2 in triple zeta, with its normal cut-offs, but for a tight one on pairs and looser ones on triples. The bases are jun-cc-pV(n+d)Z for H, B to F and Al to Cl, cc-pwCVnZ for the d block, and aug-cc-pwCVnZ less its highest diffuse shell for the heavier p block, with core potentials from Cu on. The d block's outer cores and the heavier p block's d shells are correlated, and other cores are frozen. On 14 small reactions of ours, the local approximation was 0.014 eV (0.6% of their mean size) from canonical CCSD(T) on average, and at most 0.04 eV (3%), and bound every complex a little too weakly.", "charges_and_bond_orders": "Charges, Wiberg's bond orders (both in intrinsic atomic orbitals) and frontier levels are ωB97M-V's in SMD. Atoms are numbered by their lines in that point's own structure, and angles are in degrees.", "free_energies": "A free energy adds to each method's energy the zero-point and thermal terms of a rigid rotor and harmonic oscillator, with Grimme's free-rotor entropy for soft modes, at 1 mol/L. Each state is the lowest arrangement that was found for it, with no symmetry number or entropy of conformers, so values are for one bond. Changes of conformer and of hydrogen bonds, the moves of protons away from an intermediate's centre or within the reactants' and products' complexes, and a metal's uptake of water are all taken to be fast.", "barriers_and_rates": "The barrier is the largest rise in free energy along the path, from the separate reactants, their complex, or any intermediate that is reached before that rise's top. B3LYP-D4, with estimated thermal terms, judges which minima off the path are so reached. But where such a minimum seemed deep enough to raise the barrier, and its way in lay within about 30 kJ/mol of that top, ωB97M-V at 25 °C settles it for all methods. Every method's barrier is along the path that is lowest by ωB97M-V, which needn't be its own lowest. Rates are Eyring's, with no tunnelling or recrossing. The continuum is that of pure water at 25 °C at every temperature, which is a rough stand-in for a hot or concentrated bath, and its own entropy is counted in the energy. Bringing molecules together costs a gas's entropy here, so a barrier from the separate reactants probably grows too fast with temperature, by roughly 15 kJ/mol in 100 K, and these rates give no reliable activation energy."}, "known_errors": "These calculations missed their check against measurements, in every method. On 31 measured rates of molecules in water, ωB97M-V's barriers are 13 kJ/mol (17%) off on average, which is over a hundredfold in rate. It orders 49 of 53 clearly different pairs of molecules' rates rightly, but its differences are about as far off as the measured ones are large. Against 19 etch rates of Si, Ge and their compounds, each taken as one site's barrier, it's 27 kJ/mol (30%) off, and orders only 16 of 21 clear pairs rightly, so it doesn't predict selectivities. Its 22 activation energies are 30 kJ/mol (51%) too low on average. No molecule tested an oxidation, fluoride's attack on Si, or any bond of Si or Ge but Si–O, and nothing tested HfO₂, ZrO₂, a low-k film or any III–V compound but AlN. For Si–O bonds, ωB97M-V's barriers are 13 kJ/mol (19%) too high on average for four methylsiloxanes with H₃O⁺ and OH⁻, but 30 (30%) too low against six etch rates of silica. Water's own path also runs in such a bath, so a barrier above water's doesn't mean that this etchant slows the step. In our own tests, three new searches in place of the one, with an earlier and less thorough way of following them up, moved 102 barriers by 4 kJ/mol (6%) on average, 13 of them by over 10, and by at most 26. Converging and vibrating the structures again in a triple-zeta basis on every atom moved 21 smaller cases' barriers by 1.2 kJ/mol (1.4%) on average, and by at most 4. The forces leave out the grid's response. Adding it, on a finer grid, moved 34 structures' free energies by 0.3 kJ/mol on average (0.4% of a typical barrier), and by at most 3.", "separate_reactants": {"about": "The zero of every level is the cluster alone at 1 mol/L, and the etchant together with its waters at 1 mol/L, each in the continuum.", "cluster": {"centre": "Si2", "centre's_charge": 1.97, "centre's_neighbours": [{"atoms": "Si2–O5", "group": "O(Si), which leaves", "length_ang": 1.618, "bond_order": 0.72, "charge": -1.03, "hydrogen_bonds_accepted": 0}, {"atoms": "Si2–O1", "group": "OH", "length_ang": 1.633, "bond_order": 0.75, "charge": -0.91, "hydrogen_bonds_accepted": 0, "angle_from_the_leaving_atom": 112}, {"atoms": "Si2–O3", "group": "OH", "length_ang": 1.638, "bond_order": 0.75, "charge": -0.92, "hydrogen_bonds_accepted": 0, "angle_from_the_leaving_atom": 105}, {"atoms": "Si2–O4", "group": "OH", "length_ang": 1.633, "bond_order": 0.75, "charge": -0.91, "hydrogen_bonds_accepted": 0, "angle_from_the_leaving_atom": 112}], "highest_filled_eV": -11.136, "lowest_empty_eV": 0.59}, "etchant_with_its_waters": {"molecules": "HF + 4 H₂O", "highest_filled_eV": -11.544, "imaginary_modes_counted_as_real_per_cm": ["13i"]}}, "mechanism": "associative: the centre takes a new group, and the bond breaks afterwards", "lowest_path_found": [{"point": "the reactants' complex", "molecules": "Si₂H₆O₄ + H₃O⁺ + F⁻ + 3 H₂O", "free_energy_at_25_C_kJ_per_mol": {"ωB97M-V": 25.6, "PBE0-D3(BJ)": 21.4, "r²SCAN-D4": 14.1, "LC-ωPBE-D3(BJ)": 28.8}, "energy_without_thermal_terms_by_ωB97M-V_kJ_per_mol": -48.5, "centre": "Si2", "centre's_charge": 1.94, "centre's_neighbours": [{"atoms": "Si2–O5", "group": "O(Si), which leaves", "length_ang": 1.622, "bond_order": 0.72, "charge": -1.02, "hydrogen_bonds_accepted": 0}, {"atoms": "Si2–O1", "group": "OH", "length_ang": 1.644, "bond_order": 0.73, "charge": -0.91, "hydrogen_bonds_accepted": 1, "angle_from_the_leaving_atom": 110}, {"atoms": "Si2–O3", "group": "OH", "length_ang": 1.632, "bond_order": 0.77, "charge": -0.94, "hydrogen_bonds_accepted": 0, "angle_from_the_leaving_atom": 108}, {"atoms": "Si2–O4", "group": "OH", "length_ang": 1.632, "bond_order": 0.76, "charge": -0.94, "hydrogen_bonds_accepted": 0, "angle_from_the_leaving_atom": 107}], "imaginary_modes_counted_as_real_per_cm": ["30i"]}, {"point": "saddle 1", "what": "Between the two ends of its descents, Si2–O7 forms.", "unstable_mode_per_cm": "128i", "that_mode_mostly_changes": ["Si2–O7"], "free_energy_at_25_C_kJ_per_mol": {"ωB97M-V": 61.5, "PBE0-D3(BJ)": 65.5, "r²SCAN-D4": 58.5, "LC-ωPBE-D3(BJ)": 66.9}, "energy_without_thermal_terms_by_ωB97M-V_kJ_per_mol": -8.1, "centre": "Si2", "centre's_charge": 1.91, "centre's_neighbours": [{"atoms": "Si2–O5", "group": "O(Si), which leaves", "length_ang": 1.667, "bond_order": 0.66, "charge": -1.03, "hydrogen_bonds_accepted": 0}, {"atoms": "Si2–O1", "group": "OH", "length_ang": 1.661, "bond_order": 0.7, "charge": -0.88, "hydrogen_bonds_accepted": 1, "angle_from_the_leaving_atom": 100}, {"atoms": "Si2–O3", "group": "OH", "length_ang": 1.646, "bond_order": 0.75, "charge": -0.9, "hydrogen_bonds_accepted": 0, "angle_from_the_leaving_atom": 99}, {"atoms": "Si2–O4", "group": "OH", "length_ang": 1.663, "bond_order": 0.69, "charge": -0.88, "hydrogen_bonds_accepted": 1, "angle_from_the_leaving_atom": 101}, {"atoms": "Si2–O7", "group": "OH₂", "length_ang": 2.258, "bond_order": 0.22, "charge": -0.73, "hydrogen_bonds_accepted": 0, "angle_from_the_leaving_atom": 177}]}, {"point": "intermediate 1", "what": "an adduct", "molecules": "Si₂H₈O₅ + HF + 3 H₂O", "free_energy_at_25_C_kJ_per_mol": {"ωB97M-V": 59.2, "PBE0-D3(BJ)": 61.0, "r²SCAN-D4": 53.9, "LC-ωPBE-D3(BJ)": 62.2}, "energy_without_thermal_terms_by_ωB97M-V_kJ_per_mol": -14.7, "centre": "Si2", "centre's_charge": 1.89, "centre's_neighbours": [{"atoms": "Si2–O5", "group": "O(Si), which leaves", "length_ang": 1.69, "bond_order": 0.63, "charge": -1.04, "hydrogen_bonds_accepted": 0}, {"atoms": "Si2–O1", "group": "OH", "length_ang": 1.672, "bond_order": 0.69, "charge": -0.89, "hydrogen_bonds_accepted": 1, "angle_from_the_leaving_atom": 97}, {"atoms": "Si2–O3", "group": "OH", "length_ang": 1.656, "bond_order": 0.73, "charge": -0.9, "hydrogen_bonds_accepted": 0, "angle_from_the_leaving_atom": 96}, {"atoms": "Si2–O4", "group": "OH", "length_ang": 1.675, "bond_order": 0.68, "charge": -0.88, "hydrogen_bonds_accepted": 1, "angle_from_the_leaving_atom": 97}, {"atoms": "Si2–O7", "group": "OH₂", "length_ang": 2.052, "bond_order": 0.31, "charge": -0.71, "hydrogen_bonds_accepted": 0, "angle_from_the_leaving_atom": 179}]}, {"point": "saddle 2", "what": "Between the two ends of its descents, H20 moves from O1 to O9.", "unstable_mode_per_cm": "353i", "that_mode_mostly_changes": ["O1–H20", "O9–H20"], "free_energy_at_25_C_kJ_per_mol": {"ωB97M-V": 80.8, "PBE0-D3(BJ)": 76.4, "r²SCAN-D4": 69.0, "LC-ωPBE-D3(BJ)": 79.2}, "energy_without_thermal_terms_by_ωB97M-V_kJ_per_mol": 11.4, "note": "By ωB97M-V, with the thermal terms, it lies under a neighbouring minimum, and so is no barrier from that side.", "centre": "Si2", "centre's_charge": 1.88, "centre's_neighbours": [{"atoms": "Si2–O5", "group": "O(Si), which leaves", "length_ang": 1.664, "bond_order": 0.67, "charge": -1.02, "hydrogen_bonds_accepted": 0}, {"atoms": "Si2–O1", "group": "OH", "length_ang": 1.821, "bond_order": 0.48, "charge": -0.79, "hydrogen_bonds_accepted": 1, "angle_from_the_leaving_atom": 92}, {"atoms": "Si2–O3", "group": "OH", "length_ang": 1.683, "bond_order": 0.68, "charge": -0.88, "hydrogen_bonds_accepted": 1, "angle_from_the_leaving_atom": 119}, {"atoms": "Si2–O4", "group": "OH", "length_ang": 1.685, "bond_order": 0.68, "charge": -0.88, "hydrogen_bonds_accepted": 1, "angle_from_the_leaving_atom": 121}, {"atoms": "Si2–O11", "group": "OH", "length_ang": 1.787, "bond_order": 0.53, "charge": -0.84, "hydrogen_bonds_accepted": 1, "angle_from_the_leaving_atom": 91}], "other_changing_bonds": [{"atoms": "O1–H20", "length_ang": 1.277, "bond_order": 0.36}, {"atoms": "O9–H20", "length_ang": 1.151, "bond_order": 0.48}]}, {"point": "intermediate 2", "what": "an adduct", "molecules": "Si₂H₇O₅⁻ + H₃O⁺ + HF + 2 H₂O", "free_energy_at_25_C_kJ_per_mol": {"ωB97M-V": 86.9, "PBE0-D3(BJ)": 84.0, "r²SCAN-D4": 72.7, "LC-ωPBE-D3(BJ)": 87.8}, "energy_without_thermal_terms_by_ωB97M-V_kJ_per_mol": 3.7, "centre": "Si2", "centre's_charge": 1.86, "centre's_neighbours": [{"atoms": "Si2–O5", "group": "O(Si), which leaves", "length_ang": 1.754, "bond_order": 0.55, "charge": -1.01, "hydrogen_bonds_accepted": 1}, {"atoms": "Si2–O1", "group": "OH", "length_ang": 1.672, "bond_order": 0.71, "charge": -0.9, "hydrogen_bonds_accepted": 0, "angle_from_the_leaving_atom": 91}, {"atoms": "Si2–O3", "group": "OH", "length_ang": 1.69, "bond_order": 0.67, "charge": -0.89, "hydrogen_bonds_accepted": 1, "angle_from_the_leaving_atom": 91}, {"atoms": "Si2–O4", "group": "OH", "length_ang": 1.703, "bond_order": 0.64, "charge": -0.87, "hydrogen_bonds_accepted": 1, "angle_from_the_leaving_atom": 90}, {"atoms": "Si2–O11", "group": "OH", "length_ang": 1.831, "bond_order": 0.49, "charge": -0.82, "hydrogen_bonds_accepted": 1, "angle_from_the_leaving_atom": 177}]}, {"point": "saddle 3", "what": "Between the two ends of its descents, H20 moves from O9 to O5.", "unstable_mode_per_cm": "575i", "that_mode_mostly_changes": ["O5–H20", "O9–H20"], "free_energy_at_25_C_kJ_per_mol": {"ωB97M-V": 82.8, "PBE0-D3(BJ)": 80.2, "r²SCAN-D4": 70.4, "LC-ωPBE-D3(BJ)": 81.1}, "energy_without_thermal_terms_by_ωB97M-V_kJ_per_mol": 12.8, "note": "By ωB97M-V, with the thermal terms, it lies under a neighbouring minimum, and so is no barrier from that side.", "centre": "Si2", "centre's_charge": 1.87, "centre's_neighbours": [{"atoms": "Si2–O5", "group": "O(Si), which leaves", "length_ang": 1.874, "bond_order": 0.43, "charge": -0.92, "hydrogen_bonds_accepted": 1}, {"atoms": "Si2–O1", "group": "OH", "length_ang": 1.667, "bond_order": 0.7, "charge": -0.9, "hydrogen_bonds_accepted": 0, "angle_from_the_leaving_atom": 86}, {"atoms": "Si2–O3", "group": "OH", "length_ang": 1.682, "bond_order": 0.68, "charge": -0.89, "hydrogen_bonds_accepted": 1, "angle_from_the_leaving_atom": 89}, {"atoms": "Si2–O4", "group": "OH", "length_ang": 1.665, "bond_order": 0.71, "charge": -0.91, "hydrogen_bonds_accepted": 0, "angle_from_the_leaving_atom": 90}, {"atoms": "Si2–O11", "group": "OH", "length_ang": 1.773, "bond_order": 0.53, "charge": -0.83, "hydrogen_bonds_accepted": 1, "angle_from_the_leaving_atom": 178}], "other_changing_bonds": [{"atoms": "O5–H20", "length_ang": 1.226, "bond_order": 0.4}, {"atoms": "O9–H20", "length_ang": 1.191, "bond_order": 0.43}]}, {"point": "intermediate 3", "what": "an adduct", "molecules": "Si₂H₈O₅ + HF + 3 H₂O", "free_energy_at_25_C_kJ_per_mol": {"ωB97M-V": 79.7, "PBE0-D3(BJ)": 82.3, "r²SCAN-D4": 75.7, "LC-ωPBE-D3(BJ)": 82.0}, "energy_without_thermal_terms_by_ωB97M-V_kJ_per_mol": 6.1, "centre": "Si2", "centre's_charge": 1.88, "centre's_neighbours": [{"atoms": "Si2–O5", "group": "OH(Si), which leaves", "length_ang": 1.994, "bond_order": 0.34, "charge": -0.85, "hydrogen_bonds_accepted": 0}, {"atoms": "Si2–O1", "group": "OH", "length_ang": 1.658, "bond_order": 0.71, "charge": -0.9, "hydrogen_bonds_accepted": 0, "angle_from_the_leaving_atom": 83}, {"atoms": "Si2–O3", "group": "OH", "length_ang": 1.669, "bond_order": 0.69, "charge": -0.89, "hydrogen_bonds_accepted": 1, "angle_from_the_leaving_atom": 87}, {"atoms": "Si2–O4", "group": "OH", "length_ang": 1.654, "bond_order": 0.73, "charge": -0.91, "hydrogen_bonds_accepted": 0, "angle_from_the_leaving_atom": 88}, {"atoms": "Si2–O11", "group": "OH", "length_ang": 1.741, "bond_order": 0.57, "charge": -0.84, "hydrogen_bonds_accepted": 1, "angle_from_the_leaving_atom": 179}]}, {"point": "saddle 4", "what": "Between the two ends of its descents, Si2–O5 breaks.", "unstable_mode_per_cm": "120i", "that_mode_mostly_changes": ["Si2–O5"], "free_energy_at_25_C_kJ_per_mol": {"ωB97M-V": 77.8, "PBE0-D3(BJ)": 82.1, "r²SCAN-D4": 76.5, "LC-ωPBE-D3(BJ)": 82.6}, "energy_without_thermal_terms_by_ωB97M-V_kJ_per_mol": 7.1, "note": "By ωB97M-V, with the thermal terms, it lies under a neighbouring minimum, and so is no barrier from that side.", "centre": "Si2", "centre's_charge": 1.9, "centre's_neighbours": [{"atoms": "Si2–O5", "group": "OH(Si), which leaves", "length_ang": 2.195, "bond_order": 0.24, "charge": -0.87, "hydrogen_bonds_accepted": 0}, {"atoms": "Si2–O1", "group": "OH", "length_ang": 1.648, "bond_order": 0.73, "charge": -0.89, "hydrogen_bonds_accepted": 0, "angle_from_the_leaving_atom": 80}, {"atoms": "Si2–O3", "group": "OH", "length_ang": 1.657, "bond_order": 0.71, "charge": -0.88, "hydrogen_bonds_accepted": 1, "angle_from_the_leaving_atom": 84}, {"atoms": "Si2–O4", "group": "OH", "length_ang": 1.643, "bond_order": 0.75, "charge": -0.91, "hydrogen_bonds_accepted": 0, "angle_from_the_leaving_atom": 84}, {"atoms": "Si2–O11", "group": "OH", "length_ang": 1.711, "bond_order": 0.6, "charge": -0.84, "hydrogen_bonds_accepted": 1, "angle_from_the_leaving_atom": 178}]}, {"point": "the products' complex", "molecules": "SiH₄O₄ + SiH₄O + HF + 3 H₂O", "free_energy_at_25_C_kJ_per_mol": {"ωB97M-V": 36.3, "PBE0-D3(BJ)": 32.4, "r²SCAN-D4": 28.0, "LC-ωPBE-D3(BJ)": 41.3}, "energy_without_thermal_terms_by_ωB97M-V_kJ_per_mol": -35.1, "centre": "Si2", "centre's_charge": 1.95, "centre's_neighbours": [{"atoms": "Si2–O5", "group": "OH(Si), which leaves", "length_ang": 3.798, "bond_order": 0, "charge": -0.87, "hydrogen_bonds_accepted": 2}, {"atoms": "Si2–O1", "group": "OH", "length_ang": 1.633, "bond_order": 0.76, "charge": -0.91, "hydrogen_bonds_accepted": 0}, {"atoms": "Si2–O3", "group": "OH", "length_ang": 1.629, "bond_order": 0.77, "charge": -0.94, "hydrogen_bonds_accepted": 0}, {"atoms": "Si2–O4", "group": "OH", "length_ang": 1.652, "bond_order": 0.7, "charge": -0.9, "hydrogen_bonds_accepted": 1}, {"atoms": "Si2–O11", "group": "OH", "length_ang": 1.631, "bond_order": 0.76, "charge": -0.94, "hydrogen_bonds_accepted": 0}]}], "barrier": {"at_25_C_kJ_per_mol": {"ωB97M-V": 86.9, "PBE0-D3(BJ)": 84.0, "r²SCAN-D4": 76.5, "LC-ωPBE-D3(BJ)": 87.8, "ωB97M-V in C-PCM": 96.5}, "range_over_the_methods_kJ_per_mol": 20.0, "that_range_as_percent_of_ωB97M-V's_barrier": 23, "by_ωB97M-V_it_runs": "from the separate reactants to intermediate 2", "its_parts_by_ωB97M-V_kJ_per_mol": {"energy_in_a_vacuum": -16.3, "the_continuum": 20.0, "zero_point_energy": 19.3, "thermal_enthalpy": -8.0, "minus_T_times_entropy": 71.9}, "the_same_rise_by_the_structures'_B3LYP-D4_kJ_per_mol": 92.2}, "rates": [{"celsius": 25, "barrier_by_ωB97M-V_kJ_per_mol": 86.9, "log10_of_the_rate_per_second_with_1_mol_per_L_of_etchant": {"ωB97M-V": -2.4, "PBE0-D3(BJ)": -1.9, "r²SCAN-D4": -0.6, "LC-ωPBE-D3(BJ)": -2.6, "ωB97M-V in C-PCM": -4.1}, "log10_of_the_dilute_rate_constant_from_the_separate_reactants_by_ωB97M-V_L_per_mol_s": -2.4}, {"celsius": 80, "barrier_by_ωB97M-V_kJ_per_mol": 99.8, "log10_of_the_rate_per_second_with_1_mol_per_L_of_etchant": {"ωB97M-V": -1.9, "PBE0-D3(BJ)": -1.5, "r²SCAN-D4": -0.1, "LC-ωPBE-D3(BJ)": -2.0, "ωB97M-V in C-PCM": -3.3}}], "another_path": {"mechanism": "associative: the centre takes a new group, and the bond breaks afterwards", "points": ["the reactants' complex", "saddle 1", "intermediate 1", "saddle 2", "intermediate 2", {"point": "saddle 5", "what": "Between the two ends of its descents, Si2–O5 breaks and H20 moves from O9 to O5.", "unstable_mode_per_cm": "564i", "that_mode_mostly_changes": ["O5–H20", "O9–H20"], "free_energy_at_25_C_kJ_per_mol": {"ωB97M-V": 87.9, "PBE0-D3(BJ)": 87.9, "r²SCAN-D4": 79.9, "LC-ωPBE-D3(BJ)": 87.6}, "energy_without_thermal_terms_by_ωB97M-V_kJ_per_mol": 20.3, "centre": "Si2", "centre's_charge": 1.87, "centre's_neighbours": [{"atoms": "Si2–O5", "group": "O(Si), which leaves", "length_ang": 1.894, "bond_order": 0.41, "charge": -0.92, "hydrogen_bonds_accepted": 1}, {"atoms": "Si2–O1", "group": "OH", "length_ang": 1.671, "bond_order": 0.7, "charge": -0.9, "hydrogen_bonds_accepted": 0, "angle_from_the_leaving_atom": 85}, {"atoms": "Si2–O3", "group": "OH", "length_ang": 1.685, "bond_order": 0.67, "charge": -0.9, "hydrogen_bonds_accepted": 1, "angle_from_the_leaving_atom": 88}, {"atoms": "Si2–O4", "group": "OH", "length_ang": 1.658, "bond_order": 0.73, "charge": -0.92, "hydrogen_bonds_accepted": 0, "angle_from_the_leaving_atom": 91}, {"atoms": "Si2–O11", "group": "OH", "length_ang": 1.764, "bond_order": 0.54, "charge": -0.84, "hydrogen_bonds_accepted": 1, "angle_from_the_leaving_atom": 180}], "other_changing_bonds": [{"atoms": "O5–H20", "length_ang": 1.223, "bond_order": 0.4}, {"atoms": "O9–H20", "length_ang": 1.197, "bond_order": 0.43}]}, "the products' complex"], "barrier_at_25_C_kJ_per_mol": {"ωB97M-V": 87.9, "PBE0-D3(BJ)": 87.9, "r²SCAN-D4": 79.9, "LC-ωPBE-D3(BJ)": 87.8, "ωB97M-V in C-PCM": 96.5}}, "net_reaction": {"about": "That bond's reaction with the neutral reagent, between separate molecules in the continuum with no explicit water, each at 1 mol/L but for water, which is pure. Against eight measured equilibria, ωB97M-V's net reactions are 28 kJ/mol (109%) too favourable for the four in which HF replaces a borate's OH, and 6 (47%) off on average for the rest.", "smiles": "O + O[Si](O)(O)O[SiH3] >> O[SiH3] + O[Si](O)(O)O", "free_energy_at_25_C_kJ_per_mol": {"ωB97M-V": 4.7, "PBE0-D3(BJ)": 5.0, "r²SCAN-D4": 3.9, "LC-ωPBE-D3(BJ)": 6.6, "CCSD(T)": 7.1}, "energy_without_thermal_terms_by_ωB97M-V_kJ_per_mol": 17.2}, "other_saddles_or_held_points": {"about": "These are the structures' own B3LYP-D4 energies, with no thermal terms, above the reactants' complex. None is on the paths above.", "list": [{"between": ["the products' complex", "intermediate 1"], "is_a_saddle": true, "energy_kJ_per_mol": 83.5, "changing_bonds_ang": ["Si–O 1.88", "O–H 1.24", "O–H 1.56", "F–H 1.05", "O–H 1.19", "O–H 1.03", "O–H 1.33"]}, {"between": ["intermediate 3", "intermediate 1"], "is_a_saddle": true, "energy_kJ_per_mol": 84.6, "changing_bonds_ang": ["O–H 1.23", "O–H 1.56", "F–H 1.05", "O–H 1.20", "O–H 1.03", "O–H 1.34"]}]}, "starts_in_the_search": 9122, "series": ["Si–OSiH₃, with OH or F on the centre, in which what changes is the number of F groups on the centre", "Si–OSiH₃, with OH or OSiH₃ on the centre, in which what changes is the number of OSiH₃ groups on the centre", "Si(OH)₂–OSiH₃, with OH or O⁻ on the centre, in which what changes is the number of O⁻ groups on the centre", "Si(OH)₃ bound to another Si through O, in which what changes is the group that leaves", "Si–OSiH₃, with OH or CH₃ on the centre, in which what changes is the number of CH₃ groups on the centre", "Si–OSiH₃, with OH or H on the centre, in which what changes is the number of H groups on the centre", "Si–OSiH₃, with OH or NH₂ on the centre, in which what changes is the number of NH₂ groups on the centre", "Si(OH)₃ bound to SiH₃ through a bridge, in which what changes is the bridge", "Si(OH)₃–OSiH₃ with each etchant"], "structures_ang": {"the separate cluster": ["O -1.291 1.929 0.038", "Si -0.788 0.436 0.470", "O 0.247 0.451 1.739", "O -2.203 -0.311 0.795", "O 0.019 -0.307 -0.720", "Si 1.414 -0.958 -1.309", "H -0.630 2.605 -0.171", "H -0.037 0.858 2.571", "H -2.192 -1.245 1.052", "H 2.207 0.100 -1.977", "H 2.203 -1.549 -0.201", "H 1.050 -2.008 -2.287"], "the reactants' complex": ["O 0.641 1.028 0.779", "Si -0.865 0.930 0.128", "O -0.833 0.142 -1.301", "O -1.835 0.223 1.234", "O -1.448 2.419 -0.144", "Si -2.418 3.390 -1.053", "O 2.115 -1.926 -0.247", "F -0.090 -2.363 -1.071", "O 1.376 -1.333 2.165", "O 2.686 0.567 -1.018", "O -1.091 -2.405 1.400", "H 1.400 0.995 0.150", "H -0.569 -0.817 -1.288", "H -1.671 -0.738 1.399", "H -2.305 4.768 -0.523", "H -1.979 3.359 -2.470", "H -3.825 2.931 -0.963", "H 2.395 -1.038 -0.614", "H 1.138 -2.149 -0.666", "H 1.139 -0.414 1.911", "H 1.925 -1.751 0.743", "H 0.515 -1.806 2.137", "H 2.498 0.800 -1.942", "H 3.589 0.884 -0.850", "H -1.677 -3.138 1.640", "H -0.811 -2.558 0.463"], "saddle 1": ["O -0.593 0.551 -1.751", "Si -0.217 -0.806 -0.872", "O 1.089 -1.699 -1.330", "O -0.565 -0.719 0.752", "O -1.417 -1.841 -1.390", "Si -1.584 -3.346 -2.023", "O 1.339 0.660 -0.145", "F 0.844 2.170 3.340", "O -1.046 2.971 -0.455", "O 2.489 0.284 2.259", "O -1.013 1.701 1.930", "H -1.315 0.410 -2.383", "H 1.963 -1.353 -1.105", "H -1.268 -1.328 1.027", "H -3.034 -3.622 -2.159", "H -0.944 -3.434 -3.360", "H -0.976 -4.367 -1.132", "H 1.833 0.478 0.699", "H 1.986 0.990 -0.786", "H 3.423 0.536 2.323", "H -0.293 3.563 -0.604", "H 0.015 1.985 2.706", "H -0.837 2.157 -0.971", "H 1.999 0.981 2.748", "H -1.019 2.282 1.120", "H -0.859 0.794 1.562"], "intermediate 1": ["O -0.539 0.417 -1.786", "Si -0.095 -0.817 -0.748", "O 1.135 -1.853 -1.142", "O -0.490 -0.610 0.866", "O -1.346 -1.884 -1.137", "Si -1.527 -3.405 -1.711", "O 1.410 0.508 -0.312", "F 1.127 2.492 3.002", "O -1.069 2.948 -0.724", "O 2.603 0.425 2.039", "O -0.825 1.932 1.768", "H -1.301 0.183 -2.337", "H 2.035 -1.500 -1.099", "H -1.235 -1.167 1.141", "H -2.980 -3.689 -1.800", "H -0.930 -3.550 -3.064", "H -0.900 -4.405 -0.809", "H 2.396 -0.374 2.549", "H 1.169 1.444 -0.400", "H 1.856 0.423 0.588", "H -0.377 3.556 -1.028", "H 0.252 2.269 2.440", "H -0.897 2.104 -1.201", "H 2.136 1.155 2.505", "H -0.886 2.417 0.900", "H -0.723 0.981 1.503"], "saddle 2": ["O 1.280 0.136 0.399", "Si -0.133 -0.916 -0.063", "O -1.097 0.185 0.767", "O 0.257 -0.654 -1.681", "O 0.502 -2.210 0.771", "Si 1.532 -2.475 2.024", "O 0.580 1.912 -2.633", "F -3.435 -1.132 -1.850", "O 1.235 2.498 -0.155", "O -0.985 2.883 1.194", "O -1.534 -1.902 -0.571", "H 2.127 -0.190 0.059", "H -2.036 -0.050 0.749", "H -0.281 -1.172 -2.298", "H 1.170 -1.642 3.197", "H 1.426 -3.907 2.391", "H 2.934 -2.180 1.635", "H 0.424 0.970 -2.374", "H -0.282 2.240 -2.934", "H 1.278 1.384 0.130", "H 0.975 2.457 -1.128", "H 0.428 2.829 0.346", "H -1.085 1.900 1.147", "H -0.854 3.086 2.133", "H -2.639 -1.455 -1.307", "H -1.785 -2.598 0.053"], "intermediate 2": ["O 0.350 -2.080 1.697", "Si -0.129 -0.907 0.606", "O -1.203 0.321 1.045", "O 0.394 -0.959 -1.014", "O 1.251 0.091 1.026", "Si 2.674 -0.291 1.750", "O 0.026 1.377 -2.139", "F -2.948 -1.277 -1.736", "O 1.215 2.539 -0.208", "O -2.377 1.360 -1.287", "O -1.570 -1.912 0.091", "H -0.153 -2.906 1.680", "H -0.757 1.066 1.474", "H -0.074 -1.598 -1.571", "H 3.573 0.881 1.583", "H 2.514 -0.546 3.204", "H 3.324 -1.472 1.127", "H 0.254 0.436 -1.832", "H -0.980 1.459 -1.895", "H 2.124 2.831 -0.377", "H 0.529 1.966 -1.456", "H 1.295 1.698 0.313", "H -2.730 0.505 -1.621", "H -2.102 1.126 -0.369", "H -2.328 -1.568 -0.910", "H -2.172 -2.138 0.817"], "saddle 3": ["O 0.566 -2.017 1.720", "Si -0.093 -1.036 0.546", "O -1.108 0.217 1.025", "O 0.327 -1.193 -1.058", "O 1.382 0.087 0.824", "Si 2.673 -0.155 1.855", "O -0.417 2.022 -2.339", "F -2.843 -1.748 -1.720", "O 1.389 2.110 -0.499", "O -2.644 1.019 -1.163", "O -1.486 -2.086 0.232", "H 0.126 -2.869 1.857", "H -0.656 0.999 1.374", "H 1.153 -0.758 -1.308", "H 3.552 1.024 1.654", "H 2.238 -0.195 3.268", "H 3.422 -1.382 1.506", "H -1.257 1.633 -1.972", "H -0.141 1.419 -3.047", "H 1.380 1.118 0.160", "H 0.666 2.070 -1.226", "H 1.176 2.870 0.068", "H -2.862 0.142 -1.536", "H -2.197 0.794 -0.314", "H -2.252 -1.908 -0.886", "H -2.094 -2.178 0.980"], "intermediate 3": ["O 0.549 -2.061 1.695", "Si -0.146 -1.121 0.519", "O -1.090 0.168 1.000", "O 0.341 -1.222 -1.058", "O 1.441 0.035 0.864", "Si 2.733 -0.284 1.899", "O -0.396 1.955 -2.410", "F -2.857 -1.787 -1.808", "O 1.461 2.169 -0.488", "O -2.650 1.000 -1.186", "O -1.516 -2.141 0.182", "H 0.149 -2.930 1.842", "H -0.625 0.933 1.369", "H 1.177 -0.792 -1.282", "H 3.645 0.871 1.728", "H 2.270 -0.351 3.299", "H 3.418 -1.528 1.496", "H -0.613 2.788 -2.854", "H -1.251 1.632 -2.023", "H 1.461 0.924 0.322", "H 0.755 2.129 -1.194", "H 1.236 2.934 0.065", "H -2.873 0.131 -1.572", "H -2.198 0.766 -0.345", "H -2.290 -1.954 -0.981", "H -2.131 -2.264 0.921"], "saddle 4": ["O 0.510 -2.061 1.700", "Si -0.232 -1.197 0.510", "O -1.100 0.128 0.996", "O 0.350 -1.246 -1.026", "O 1.500 0.095 0.897", "Si 2.782 -0.247 1.915", "O -0.401 1.932 -2.414", "F -2.927 -1.772 -1.850", "O 1.494 2.242 -0.520", "O -2.671 1.033 -1.166", "O -1.571 -2.198 0.146", "H 0.177 -2.958 1.855", "H -0.593 0.868 1.361", "H 1.185 -0.786 -1.187", "H 3.738 0.879 1.779", "H 2.320 -0.335 3.317", "H 3.441 -1.507 1.507", "H -0.614 2.740 -2.904", "H -1.258 1.632 -2.017", "H 1.518 0.961 0.356", "H 0.777 2.168 -1.208", "H 1.266 3.021 0.011", "H -2.920 0.177 -1.561", "H -2.219 0.779 -0.332", "H -2.371 -1.970 -1.042", "H -2.182 -2.379 0.877"], "the products' complex": ["O 3.480 -1.562 0.734", "Si 2.019 -0.833 0.767", "O 2.318 0.621 1.436", "O 1.371 -0.663 -0.744", "O -1.295 -0.471 -1.054", "Si -2.194 -1.304 -2.180", "O -0.511 2.207 -0.897", "F 1.604 1.754 -1.922", "O -1.413 -0.423 1.703", "O -0.049 1.948 1.769", "O 0.978 -1.759 1.615", "H 3.568 -2.416 0.284", "H 1.533 1.194 1.618", "H 1.619 0.144 -1.251", "H -1.718 -1.003 -3.553", "H -2.102 -2.765 -1.941", "H -3.588 -0.842 -2.008", "H 0.685 1.994 -1.482", "H -0.984 1.351 -1.015", "H 0.065 -1.396 1.733", "H -1.610 -0.456 0.739", "H -0.357 2.258 0.081", "H -0.230 2.602 2.461", "H -0.659 1.188 1.930", "H -2.216 -0.717 2.159", "H -0.318 -0.650 -0.983"], "saddle 5": ["O -0.694 -1.722 1.854", "Si -0.939 -0.681 0.571", "O -1.643 0.819 0.882", "O -0.365 -1.020 -0.947", "O 0.731 0.069 1.056", "Si 1.822 -0.505 2.176", "O -0.997 2.649 -1.182", "F -3.393 -1.423 -2.137", "O 1.425 1.808 -0.471", "O 2.178 -0.234 -2.028", "O -2.493 -1.373 0.107", "H -1.360 -2.419 1.949", "H -1.094 1.398 1.431", "H 0.554 -0.785 -1.171", "H 2.235 -1.894 1.876", "H 3.008 0.381 2.057", "H 1.292 -0.411 3.554", "H -1.443 2.016 -0.577", "H -1.263 2.377 -2.074", "H 1.089 0.984 0.329", "H 1.792 1.232 -1.193", "H 0.573 2.203 -0.829", "H 2.187 -0.242 -2.998", "H 3.017 -0.643 -1.761", "H -3.001 -1.390 -1.201", "H -3.216 -1.193 0.725"]}, "run_times": ["search by a learned potential (OrbMol-v2) plus a model of solvation (26 atoms): 611 s on 32 vCPUs (AMD EPYC).", "convergence of saddles, with the descents to their ends, by B3LYP-D4 in C-PCM water, in PySCF, 7 runs (26 atoms): 467 to 637 s each on 8 vCPUs (AMD EPYC).", "relaxation of the lowest candidates by B3LYP-D4 in C-PCM water, in PySCF, 6 runs (26 atoms): 95 to 497 s each on 8 vCPUs (AMD EPYC, Intel Xeon).", "vibrations by B3LYP-D4 in C-PCM water, in PySCF, 10 runs (26 atoms): 524 to 1,364 s each on 16 vCPUs (AMD EPYC, Intel Xeon).", "def2-TZVPD single points in PySCF, in four functionals in SMD water, and in ωB97M-V also in C-PCM and a vacuum, 19 runs (3 to 26 atoms): 18 to 1,075 s each on 4 vCPUs (AMD EPYC, Intel Xeon).", "search by a learned potential (OrbMol-v2) plus a model of solvation, 3 runs (12 to 14 atoms): 74 to 386 s each on 16 vCPUs (AMD EPYC, Intel Xeon).", "relaxation of the lowest candidates by B3LYP-D4 in C-PCM water, in PySCF, 6 runs (3 to 14 atoms): 17 to 195 s each on 4 vCPUs (AMD EPYC).", "vibrations by B3LYP-D4 in C-PCM water, in PySCF, 6 runs (3 to 14 atoms): 7 to 233 s each on 4 vCPUs (AMD EPYC).", "search by a learned potential (OrbMol-v2) plus a model of solvation, 3 runs (3 to 9 atoms): 10 to 208 s each on 4 vCPUs (AMD EPYC)."]}